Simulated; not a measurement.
{"property": "XPS core-level shifts at a defect", "host": "silicon", "formula": "Si", "space_group": "Fd-3m", "defect": "N on a site of Si next to S on a site of Si", "symbol": "N_Si–S_Si(+1)", "charge": 1, "series": ["Core-level shifts of N in silicon", "Core-level shifts of S in silicon", "Core-level shifts of the host's atoms around a guest on a site of Si next to S on a site of Si in silicon"], "method": "Every value is calculated by DFT, and not measured, in the plane-wave PAW program VASP 6.6.1. The cell has 216 sites, on a lattice from r²SCAN in our DFT code, with one mean-value k-point, a cutoff of 410 eV and the PAW files N, S_GW and Si_GW. The start is the lowest state of this charge in an earlier search of many sites, shapes and spins, in r²SCAN and HSE06. Its relaxation is in the meta-GGA r²SCAN, as a closed shell. That state's bonds, charges and core levels are used to choose at most three atoms, within 5.5 Å of the defect. On that structure, r²SCAN, the screened hybrid HSE06 and the GGA PBEsol give each one's binding energy as the difference of two total energies (ΔSCF), without and with a whole core hole. Its electron leaves the cell, the valence electrons relax, and the atoms and the other core electrons are held. The hole has no spin, and there is no spin–orbit coupling. Such an energy holds a constant of the PAW file, so only its shift is given, from a reference in the same supercell. Our own code aligns each cell with the perfect one by its far atoms' core levels, and takes out the potential of a charged defect's images, as Kumagai and Oba's point charges (Phys. Rev. B 89, 195205) in the crystal's calculated static permittivity. The warm-ups start from neutral atoms' density, which in a charged cell draws a harmless warning from VASP's mixer (BRMIX).", "definitions": "A positive shift is to a higher binding energy. It's that between two peaks of one sample, with one Fermi level, in the limit of few defects. A defect that moves the Fermi level also moves all the peaks together, which isn't counted. A charged defect's own potential is counted, with no screening by free carriers or by a nearby defect of the other sign. The initial-state part is from the Kohn–Sham core level in the ground state, and the screening part is the rest, which is negative where the electrons screen the hole better than at the reference. The final state is the one that an SCF with a closed shell reached, and there are no satellites, widths or intensities. Few atoms lie beside a dilute defect, so a shift doesn't show that its peak could be seen. A small v is a vacancy.", "lab_check": "This method missed its lab check, whose mark was a mean miss of 25%. On 36 shifts of a host's atom with one or two known bonds changed, r²SCAN's mean miss was 0.63 eV, or 56% of the measured shifts' mean size (59% in HSE06 and 52% in PBEsol). Of the 34 that were measured at 0.3 eV or more, it gave 33 the right sign and 1 almost no shift, but it gave the smaller shift of Si–H in silicon the wrong sign. All are lines of O, C, Si, Ge or As, so no metal's line was checked, and none was measured at a lone defect in a bulk crystal. They are of the same bond at a surface, at an interface or in a film, where its strain, screening and charge differ. Our shift was too large in 13 of the 14 where our defect was charged (mostly O–H), and too small in 15 of the 22 where it was neutral. On 6 shifts between two forms of a guest, mostly in heavily doped or implanted samples, r²SCAN's mean miss was 2.55 eV (89%), with every sign right. Most of that miss is from two shifts in SiO₂ between forms of opposite charge, which it made about 2.5 times too large.", "known_error": "In our tests in r²SCAN, a cell about twice as large moved 35 shifts at 16 charged defects by a mean 0.02 eV (1.5% of their mean size) and at most 0.08, and 12 shifts at 6 neutral ones by a mean 0.04 eV (6%) and at most 0.15, at a deep defect in silicon. A cutoff of 600 eV with harder PAW files for the light elements moved 20 shifts by a mean 0.01 eV (0.7%). Like atoms' core levels in the perfect cells differ by up to 0.04 eV, and mostly by under 0.01, so a shift of under 0.1 eV means little. Searching 61 defects again, with three times the random moves, found a lower state at 7 of their 183 stable charges (4%).", "notes": ["With one k-point, atoms that should be alike beside a deep defect in silicon can differ in their places and shifts, and the most shifted of them is the one given. ", "In our tests on a few gas molecules, the frozen core of this PAW file for S made S 2p shifts about 6% larger than all-electron ΔSCF's in PySCF.", "In our tests on a few gas molecules, the frozen core of this PAW file for Si made Si 2p shifts about 10% larger than all-electron ΔSCF's in PySCF with bonds to F or Cl, and about 20% with bonds to O."], "lines": [{"line": "N 1s", "atom": "N1", "which": "the defect's own N", "neighbours_in_r²SCAN": "3 Si at 1.83 to 1.84 Å", "against": "the line of N_Si(-1) in the same crystal", "shift_eV": {"r²SCAN": 0.81, "HSE06": 0.82, "PBEsol": 0.74}, "agreement_between_methods": "The three methods agree on the sign. They span 0.08 eV, or 10% of their mean size.", "parts_in_r²SCAN_eV": {"initial_state": 0.65, "screening": 0.16}, "alignment_and_images_included_in_r²SCAN_eV": 0.42, "reference_sites_in_r²SCAN": [{"neighbours": "3 Si at 1.83 Å"}]}, {"line": "S 2p", "atom": "S2", "which": "the defect's own S", "neighbours_in_r²SCAN": "3 Si at 2.31 Å", "against": "the line of S_Si(0) in the same crystal", "note": "With the hole in the reference the far atoms feel only part of the charge that they do of a hole in the perfect crystal (62% in r²SCAN, 72% in HSE06 and 60% in PBEsol). So some charge may have fallen towards that hole, or another final state may lie close by, and this shift is less sure.", "shift_eV": {"r²SCAN": 0.51, "HSE06": 0.54, "PBEsol": 0.41}, "agreement_between_methods": "The three methods agree on the sign. They span 0.13 eV, or 27% of their mean size.", "parts_in_r²SCAN_eV": {"initial_state": 0.09, "screening": 0.42}, "alignment_and_images_included_in_r²SCAN_eV": 0.16, "reference_sites_in_r²SCAN": [{"neighbours": "4 Si at 2.39 to 2.49 Å"}]}, {"line": "Si 2p", "atom": "Si6", "which": "the Si whose bonds the defect changes most, or one of several such, which is on or near a site of its own, 2.3 Å from the nearest part of the defect", "neighbours_in_r²SCAN": "1 S at 2.31 Å and 3 Si at 2.33 to 2.37 Å", "against": "the line of Si in the perfect crystal", "shift_eV": {"r²SCAN": 1.15, "HSE06": 1.21, "PBEsol": 1.02}, "agreement_between_methods": "The three methods agree on the sign. They span 0.19 eV, or 17% of their mean size.", "parts_in_r²SCAN_eV": {"initial_state": 1.13, "screening": 0.02}, "alignment_and_images_included_in_r²SCAN_eV": 0.17, "reference_sites_in_r²SCAN": [{"neighbours": "4 Si at 2.36 Å"}]}], "structure_in_r²SCAN": {"shape": "One N lies 0.65 Å from a 4-fold site of Si, with 3 Si at 1.83 to 1.84 Å. One S lies on a 4-fold site of Si, with 3 Si at 2.31 Å. Those two atoms are 3.24 Å apart.", "largest_force_eV_per_Å": 0.02, "triplet_above_the_closed_shell_at_this_structure_and_k_point_eV": 0.96, "nearest_and_most_shifted_atoms": {"columns": "atom, x, y and z (Å from the defect's middle), and initial-state shift (eV; N 1s, S 2p and Si 2p) from its own site in the perfect crystal, or for one of the defect's own atoms from its reference", "rows": ["N1 -0.935 -0.935 -0.936 +0.65", "S2 0.935 0.935 0.936 +0.09", "Si3 0.426 -1.803 -1.802 +1.07", "Si4 -1.803 0.426 -1.802 +1.07", "Si5 -1.803 -1.803 0.429 +1.06", "Si6 -0.481 2.221 2.224 +1.13", "Si7 2.221 -0.481 2.225 +1.12", "Si8 2.222 2.222 -0.483 +1.12", "Si9 -3.298 -0.617 -3.297 +0.06", "Si10 -0.617 -3.298 -3.297 +0.06", "Si11 -3.298 -3.298 -0.615 +0.05", "Si12 -3.168 2.004 -0.564 +0.37", "Si13 2.004 -3.168 -0.564 +0.37", "Si14 -0.567 2.005 -3.169 +0.36", "Si15 2.005 -0.567 -3.169 +0.36", "Si16 -3.169 -0.565 2.004 +0.37", "Si17 3.467 -1.878 0.778 +0.38", "Si18 -1.877 3.467 0.778 +0.38"]}, "references": {"N_Si(-1)": "One N lies 0.76 Å from a 4-fold site of Si, with 3 Si at 1.83 Å.", "S_Si(0)": "One S lies on a 4-fold site of Si, with 4 Si at 2.39 to 2.49 Å."}, "primitive_cell_Å": ["0.0000 2.7221 -2.7221", "-2.7221 -2.7221 0.0000", "0.0000 2.7221 2.7221"], "supercell_matrix": [[-3, -6, -3], [-3, 0, 3], [-3, 0, -3]], "nearest_image_Å": 16.3}, "run_times": ["r²SCAN relaxation in VASP, with core levels and a triplet's single point, 3 runs (216 atoms): 1,373 to 1,553 s each on 16 vCPUs (AMD EPYC).", "r²SCAN relaxation of the perfect cell in VASP, with core levels and Bader charges (216 atoms): 645 s on 16 vCPUs (AMD EPYC).", "r²SCAN single point in VASP, and its Bader charges in critic2 (216 atoms): 600 s on 16 vCPUs (AMD EPYC).", "r²SCAN single points without a core hole and with each, in VASP, from a semilocal warm-up, 4 runs (216 atoms): 893 to 1,588 s each on 16 vCPUs (AMD EPYC).", "HSE06 single point without a core hole, in VASP, from a semilocal warm-up, 4 runs (216 atoms): 1,350 to 1,767 s each on 16 vCPUs (AMD EPYC, Intel Xeon).", "HSE06 single point with a core hole, in VASP, from a semilocal warm-up, 6 runs (216 atoms): 1,426 to 2,523 s each on 16 vCPUs (AMD EPYC, Intel Xeon).", "PBEsol single points without a core hole and with each, in VASP, from a semilocal warm-up, 4 runs (216 atoms): 415 to 1,263 s each on 16 vCPUs (AMD EPYC).", "PBEsol single point without a core hole, in VASP, from a semilocal warm-up (216 atoms): 205 s on 16 vCPUs (AMD EPYC)."]}